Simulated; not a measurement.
{"formula": "BaHo2ZnO5", "space_group": "Pnma", "property": "relaxed structure and ground state", "method": {"name": "PBE+D3", "program": "our DFT code", "in_general": "The crystal is relaxed with density functional theory in our DFT code, a plane-wave PAW code, using PBE+D3, with spin. That is PBE, a GGA functional, with the D3(BJ) correction for dispersion forces. DFT starts from a learned potential's guess (PET-MAD or PET-OMat) where that lies near the starting structure, and from the starting structure too where the guess goes far. A few collinear magnetic orders are tried wherever a moment survives, and the relaxation keeps the starting symmetry unless such an order lowers it. All this is at 0 K, for perfectly ordered crystals, without zero-point energy, spin–orbit coupling or a Hubbard U.", "caveats": ["Holding 4f in the core can leave false steps in formation energy against La and Lu, which keep it in the valence. We haven't measured them in PBE+D3. A frozen 4f shell overstates the lanthanides' contraction. In our r²SCAN tests against measured cells, insulators' volumes were typically 2% too large with Pr or Nd and 1 to 2% too small with Dy to Tm, against 0.5% too large with Y, La or Lu.", "Our PAW files hold the 4f electrons of Ho in the core, as those of a trivalent ion, so its 4f moments and levels are left out unless a method treats that shell by name."]}, "notes": ["Ho is calculated as trivalent, with its 4f electrons held in the core, so their moment and levels are left out. Its PAW file is pslibrary's, regenerated by Quantum ESPRESSO 7.5's atomic code with an added f projector that was set by agreement with VASP.", "Holding 4f in the core can leave false steps in formation energy against La and Lu, which keep it in the valence. We haven't measured them in PBE+D3. A frozen 4f shell overstates the lanthanides' contraction. In our r²SCAN tests against measured cells, insulators' volumes were typically 2% too large with Pr or Nd and 1 to 2% too small with Dy to Tm, against 0.5% too large with Y, La or Lu."], "values": {"volume_Å3_per_atom": 13.67, "density_g_per_cm3": 8.27, "formation_energy_eV_per_atom": -2.981, "band_gap_eV": 3.12, "least_direct_gap_eV": 3.12, "magnetic_order_without_4f_moments": "none"}, "structure": {"cell": {"a": 12.28, "b": 5.689, "c": 7.043}, "sites": [["Ba", "4c", 0.1005, 0.25, 0.0781], ["Ho", "4c", 0.2077, 0.25, 0.6203], ["Ho", "4c", 0.4255, 0.25, 0.9006], ["Zn", "4c", 0.3494, 0.25, 0.3087], ["O", "4c", 0.4, 0.25, 0.576], ["O", "8d", 0.0653, 0.5014, 0.6648], ["O", "8d", 0.2242, 0.0003, 0.3595]], "relaxed_in": "PBE+D3", "starting_structure": "a measured one from the Crystallography Open Database", "before_relaxation": {"space_group": "Pnma", "cell": {"a": 12.348, "b": 5.714, "c": 7.074}, "sites": [["Ba", "4c", 0.0997, 0.25, 0.0765], ["Ho", "4c", 0.208, 0.25, 0.6201], ["Ho", "4c", 0.4256, 0.25, 0.8995], ["Zn", "4c", 0.3504, 0.25, 0.3099], ["O", "4c", 0.4029, 0.25, 0.577], ["O", "8d", 0.0719, 0.503, 0.6618], ["O", "8d", 0.2218, 0.004, 0.3447]]}}, "measured": ["Measured at an unlisted temperature: a = 12.348 Å, b = 5.714 Å and c = 7.074 Å (Nakamura et al., Journal of the Ceramic Society of Japan 126, 292, 2018; COD 1549363). The relaxed volume is 1.4% smaller. In the measured cell, the relaxed fractional coordinates put every atom within 0.12 Å of its measured place."], "notes_on_the_results": {"notes": ["Relaxed BaHo₂ZnO₅: space group Pnma, 36 atoms in the primitive cell, 13.67 Å³ per atom, 8.27 g/cm³", "Neighbours: Ba has 11 O at 2.69 to 3.27 Å and 1 Zn at 3.18 Å. Ho1 and Ho2 have 7 O at 2.28 to 2.38 Å and 1 Zn at 2.80 to 3.02 Å. Zn has 5 O (1 at 1.98, 2 at 2.03 and 2 at 2.12 Å) and 2 Ho at 2.80 and 3.02 Å [ZnO₅ square pyramid]. O1 has 1 Zn at 1.98 Å, 2 Ho at 2.31 and 2.38 Å and 3 Ba (1 at 2.69 and 2 at 2.84 Å). O2 and O3 have 1 Zn at 2.03 to 2.12 Å, 3 Ho at 2.28 to 2.36 Å and 2 Ba at 2.87 to 3.27 Å. The shortest Ho–Ho distance is 3.32 Å, Ba–Ho 3.48 Å and Ba–Ba 3.92 Å.", "Formation energy: −2.981 eV per atom, from bcc Ba (space group Im-3m), hcp Ho (space group P6_3/mmc), hcp Zn (space group P6_3/mmc) and O₂ molecules.", "Magnetism: no moments survive from a start with parallel spins. Ho's 4f moment is left out, since its 4f electrons are held in the core.", "Band gap (PBE+D3): 3.12 eV, direct, at Γ."]}, "run_times": {"this_calculation": ["The learned potential PET-OMat, first guess at the structure, which DFT may not use (36 atoms): 9 s on 4 vCPUs (AMD EPYC).", "Our DFT code, PBE+D3 single point, 2 runs (36 atoms): 45 s (80 k-points) and 69 s (24 k-points, spin-polarised) on 4 vCPUs (AMD EPYC).", "Our DFT code, PBE+D3 relaxation (36 atoms, 24 k-points, 7 steps): 32 s on 16 vCPUs (AMD EPYC).", "Our DFT code, PBE+D3 single point with band energies (36 atoms, 24 k-points, bands at 58 k-points): 24 s on 16 vCPUs (AMD EPYC).", "Our DFT code, PBE+D3 single point with band energies, 3 runs (36 atoms, 24 k-points): from 23 s (bands at 6 k-points) to 30 s (bands at 12 k-points) on 4 vCPUs (AMD EPYC), summing to 80 s.", "s-dftd3, D3 dispersion energies at several volumes (36 atoms): 1 s on 4 vCPUs (AMD EPYC).", "Together these used 29 vCPU-minutes."]}}